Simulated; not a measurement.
{"formula": "ZnTe", "space_group": "F-43m", "property": "relaxed structure and ground state", "method": {"name": "optB88-vdW", "program": "VASP 6.6.1", "in_general": "The crystal is relaxed with density functional theory in VASP, a plane-wave PAW code, using optB88-vdW, a nonlocal van der Waals functional, with spin. DFT starts from a learned potential's guess (PET-MAD or PET-OMat) where that lies near the starting structure, and from the starting structure too where the guess goes far. A few collinear magnetic orders are tried wherever a moment survives, and the relaxation keeps the starting symmetry unless such an order lowers it. All this is at 0 K, for perfectly ordered crystals, without zero-point energy, spin–orbit coupling or a Hubbard U. VASP gives the energies, forces and stresses, and our own optimiser moves the atoms and the cell, with the stress corrected for the finite cutoff.", "caveats": ["Spin–orbit coupling, which is left out, may narrow this gap. In our tests on 257 tellurides, pooled over methods from PBE and r²SCAN to hybrids and G₀W₀, it took 0.2 eV off the gap in the median, and up to 0.6."]}, "values": {"volume_Å3_per_atom": 29.3, "density_g_per_cm3": 5.47, "formation_energy_eV_per_atom": -0.455, "band_gap_eV": 0.98, "least_direct_gap_eV": 0.98, "magnetic_order": "none"}, "structure": {"cell": {"a": 6.166}, "sites": [["Zn", "4a", 0, 0, 0], ["Te", "4c", 0.25, 0.25, 0.25]], "relaxed_in": "optB88-vdW", "starting_structure": "a measured one from the Crystallography Open Database", "before_relaxation": {"space_group": "F-43m", "cell": {"a": 6.079}, "sites": [["Zn", "4a", 0, 0, 0], ["Te", "4c", 0.25, 0.25, 0.25]]}}, "measured": ["Measured at an unlisted temperature: a = 6.089 Å (Juza et al., Zeitschrift für anorganische und allgemeine Chemie 285, 61, 1956; COD 1540181). The relaxed volume is 3.8% larger.", "The calculation began from the structure of COD 1523214 (Baudour et al., Journal of Physics and Chemistry of Solids, 1989, doi:10.1016/0022-3697(89)90493-9)."], "notes_on_the_results": {"notes": ["Relaxed ZnTe: space group F-43m, 2 atoms in the primitive cell, 29.30 Å³ per atom, 5.47 g/cm³", "Neighbours: Zn has 4 Te at 2.67 Å [ZnTe₄ tetrahedron]. Te has 4 Zn at 2.67 Å.", "Formation energy: −0.455 eV per atom, from hcp Zn (space group P6_3/mmc) and trigonal Te (space group P3_121).", "Magnetism: no moments survive from a start with parallel spins.", "Band gap (optB88-vdW): 0.98 eV, direct, at Γ. Spin–orbit coupling, which is left out, may narrow this gap. In our tests on 257 tellurides, pooled over methods from PBE and r²SCAN to hybrids and G₀W₀, it took 0.2 eV off the gap in the median, and up to 0.6."]}, "run_times": {"this_calculation": ["VASP, optB88-vdW single point, 3 runs (2 atoms): from 10 s (5×5×5 k-mesh, spin-polarised, light settings) to 12 s (1,024 k-points) on 16 vCPUs (AMD EPYC), summing to 32 s.", "The learned potential PET-OMat, finite-difference Hessian to precondition DFT's relaxation (2 atoms): 7 s on 4 vCPUs (AMD EPYC).", "VASP, optB88-vdW relaxation (2 atoms, 6×6×6 k-mesh, 3 steps): 18 s on 16 vCPUs (AMD EPYC).", "VASP, optB88-vdW single point with band energies (2 atoms, 7×7×7 k-mesh, bands at 74 k-points): 20 s on 16 vCPUs (AMD EPYC).", "Together these used 19 vCPU-minutes."]}}